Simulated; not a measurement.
{"formula": "C16H32N2O9", "space_group": "C2", "property": "electric field gradients and quadrupole couplings", "method": {"name": "r²SCAN+rVV10", "program": "dft", "known_error": "In our tests on 74 crystals, 83 quadrupole couplings of various elements lay typically 10% from the measured ones, and within 25% four times in five, though small ones can be far off."}, "notes": ["The gradients are for atoms at rest. Vzz is the tensor's principal value of largest size. A coupling is the size of eQVzz/h, for the isotope's tabulated quadrupole moment Q (Stone, IAEA, INDC(NDS)-0833, 2021). A site's number counts its element's sites in the structure's order.", "Our tests had no ²H, and no ¹⁴N in a molecule. Where water or a CH₃, NH₃ or NH₄ group turns, a measured coupling is an average, and can be far smaller.", "The remaining notes are on the crystal's structure and ground state.", "In a crystal of molecules, the gap in r²SCAN+rVV10 was typically 35 to 45% narrower than by G₀W₀ in our tests."], "caution": "Some of these results are doubtful; see the notes after them.", "structure": {"cell": {"a": 12.199, "b": 7.221, "c": 9.414, "beta": 94.18}, "sites": [["C", "4c", 0.0188, 0, 0.2016], ["C", "4c", 0.0562, 0.3655, 0.3364], ["C", "4c", 0.115, 0.1198, 0.1652], ["C", "4c", 0.1201, 0.5338, 0.3922], ["C", "4c", 0.1999, 0.723, 0.8035], ["C", "4c", 0.2271, 0.0585, 0.2316], ["C", "4c", 0.2254, 0.3879, 0.2201], ["C", "4c", 0.2376, 0.4762, 0.3687], ["H", "4c", 0.0313, 0.3914, 0.689], ["H", "4c", 0.0241, 0.8712, 0.1404], ["H", "4c", 0.0379, 0.4351, 0.0759], ["H", "4c", 0.0478, 1.0132, 0.6182], ["H", "4c", 0.0584, 0.0675, 0.836], ["H", "4c", 0.0657, 0.2535, 0.414], ["H", "4c", 0.0983, 0.6583, 0.3302], ["H", "4c", 0.1074, 0.564, 0.5033], ["H", "4c", 0.1183, 0.1124, 0.0489], ["H", "4c", 0.1098, 0.639, 0.9591], ["H", "4c", 0.1238, 0.7294, 0.7344], ["H", "4c", 0.2045, 0.2154, 0.6907], ["H", "4c", 0.2224, 0.0508, 0.3472], ["H", "4c", 0.2308, 0.8489, 0.0919], ["H", "4c", 0.2379, 0.4946, 0.1399], ["H", "4c", 0.2347, 0.8716, 0.5522], ["O", "2a", 0, 0.5183, 0], ["O", "4c", 0.0181, 0.9562, 0.3481], ["O", "4c", 0.1752, 0.719, 0.9487], ["O", "4c", 0.1834, 0.1202, 0.6187], ["O", "4c", 0.2347, 0.3852, 0.8145], ["N", "4c", 0.1092, 0.3179, 0.2032]], "relaxed_in": "r²SCAN+rVV10", "starting_structure": "a measured one from the Crystallography Open Database"}, "values": {"sites": {"C1": {"Vzz_1e21_V_per_m2": 3.24, "asymmetry": 0.24}, "C2": {"Vzz_1e21_V_per_m2": 2.9, "asymmetry": 0.32}, "C3": {"Vzz_1e21_V_per_m2": 2.26, "asymmetry": 0.15}, "C4": {"Vzz_1e21_V_per_m2": -0.53, "asymmetry": 0.86}, "C5": {"Vzz_1e21_V_per_m2": 3.57, "asymmetry": 0.17}, "C6": {"Vzz_1e21_V_per_m2": 3.67, "asymmetry": 0.23}, "C7": {"Vzz_1e21_V_per_m2": 2.42, "asymmetry": 0.14}, "C8": {"Vzz_1e21_V_per_m2": 3.38, "asymmetry": 0.31}, "H1": {"Vzz_1e21_V_per_m2": 2.72, "asymmetry": 0.05, "isotope": "2H", "quadrupole_coupling_size_MHz": 0.188, "highest_NQR_line_MHz": 0.143}, "H2": {"Vzz_1e21_V_per_m2": 2.61, "asymmetry": 0.08, "isotope": "2H", "quadrupole_coupling_size_MHz": 0.18, "highest_NQR_line_MHz": 0.139}, "H3": {"Vzz_1e21_V_per_m2": 2.15, "asymmetry": 0.13, "isotope": "2H", "quadrupole_coupling_size_MHz": 0.149, "highest_NQR_line_MHz": 0.117}, "H4": {"Vzz_1e21_V_per_m2": 3.51, "asymmetry": 0.14, "isotope": "2H", "quadrupole_coupling_size_MHz": 0.243, "highest_NQR_line_MHz": 0.19}, "H5": {"Vzz_1e21_V_per_m2": 2.66, "asymmetry": 0.08, "isotope": "2H", "quadrupole_coupling_size_MHz": 0.184, "highest_NQR_line_MHz": 0.142}, "H6": {"Vzz_1e21_V_per_m2": 2.63, "asymmetry": 0.04, "isotope": "2H", "quadrupole_coupling_size_MHz": 0.182, "highest_NQR_line_MHz": 0.138}, "H7": {"Vzz_1e21_V_per_m2": 2.7, "asymmetry": 0.03, "isotope": "2H", "quadrupole_coupling_size_MHz": 0.187, "highest_NQR_line_MHz": 0.141}, "H8": {"Vzz_1e21_V_per_m2": 2.82, "asymmetry": 0.02, "isotope": "2H", "quadrupole_coupling_size_MHz": 0.195, "highest_NQR_line_MHz": 0.147}, "H9": {"Vzz_1e21_V_per_m2": 2.59, "asymmetry": 0.04, "isotope": "2H", "quadrupole_coupling_size_MHz": 0.179, "highest_NQR_line_MHz": 0.136}, "H10": {"Vzz_1e21_V_per_m2": 2.77, "asymmetry": 0.2, "isotope": "2H", "quadrupole_coupling_size_MHz": 0.192, "highest_NQR_line_MHz": 0.153}, "H11": {"Vzz_1e21_V_per_m2": 2.58, "asymmetry": 0.08, "isotope": "2H", "quadrupole_coupling_size_MHz": 0.178, "highest_NQR_line_MHz": 0.137}, "H12": {"Vzz_1e21_V_per_m2": 3.12, "asymmetry": 0.16, "isotope": "2H", "quadrupole_coupling_size_MHz": 0.215, "highest_NQR_line_MHz": 0.17}, "H13": {"Vzz_1e21_V_per_m2": 2.6, "asymmetry": 0.09, "isotope": "2H", "quadrupole_coupling_size_MHz": 0.179, "highest_NQR_line_MHz": 0.139}, "H14": {"Vzz_1e21_V_per_m2": 3.23, "asymmetry": 0.15, "isotope": "2H", "quadrupole_coupling_size_MHz": 0.223, "highest_NQR_line_MHz": 0.176}, "H15": {"Vzz_1e21_V_per_m2": 2.57, "asymmetry": 0.02, "isotope": "2H", "quadrupole_coupling_size_MHz": 0.178, "highest_NQR_line_MHz": 0.134}, "H16": {"Vzz_1e21_V_per_m2": 2.58, "asymmetry": 0.05, "isotope": "2H", "quadrupole_coupling_size_MHz": 0.178, "highest_NQR_line_MHz": 0.136}, "O1": {"Vzz_1e21_V_per_m2": -9.53, "asymmetry": 0.95, "isotope": "17O", "quadrupole_coupling_size_MHz": 5.9, "highest_NQR_line_MHz": 1.57}, "O2": {"Vzz_1e21_V_per_m2": -16.5, "asymmetry": 0.99, "isotope": "17O", "quadrupole_coupling_size_MHz": 10.2, "highest_NQR_line_MHz": 2.7}, "O3": {"Vzz_1e21_V_per_m2": -15.8, "asymmetry": 0.94, "isotope": "17O", "quadrupole_coupling_size_MHz": 9.75, "highest_NQR_line_MHz": 2.61}, "O4": {"Vzz_1e21_V_per_m2": 15.5, "asymmetry": 0.99, "isotope": "17O", "quadrupole_coupling_size_MHz": 9.57, "highest_NQR_line_MHz": 2.54}, "O5": {"Vzz_1e21_V_per_m2": -15.7, "asymmetry": 1.0, "isotope": "17O", "quadrupole_coupling_size_MHz": 9.74, "highest_NQR_line_MHz": 2.58}, "N": {"Vzz_1e21_V_per_m2": -10.5, "asymmetry": 0.02, "Vzz_axis": "at 71° to its shortest bond (to C)", "isotope": "14N", "quadrupole_coupling_size_MHz": 5.19, "highest_NQR_line_MHz": 3.92}}}, "ground_state": {"method": "r²SCAN+rVV10", "program": "dft", "energy_above_hull_meV_per_atom": 165, "magnetic_order": "none"}, "notes_on_the_results": {"notes": ["Among the atoms of N, Vzz lies along 2 different directions.", "By Löwdin's projections, N's p orbital along the axis of Vzz holds 1.63 electrons, and the two across it 1.14 each on average. These counts move charge from anions to cations, so they compare only between sites with like neighbours, and to about 0.03 electron. In our tests such counts followed large changes of a gradient, but not always those of about 10%.", "Where the asymmetry is near 1, Vzz's sign and axis say little."]}, "run_times": {"this_property": ["r²SCAN+rVV10 single point with electric field gradients (59 atoms, 90 k-points): 15 s on 16 vCPUs (Intel Xeon).", "r²SCAN+rVV10 single point (59 atoms, 90 k-points): 36 s on 16 vCPUs (Intel Xeon).", "Together these used 14 vCPU-minutes."]}}